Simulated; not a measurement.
{"formula": "TiTa2Mn3", "space_group": "P4/mmm", "property": "magnetic ordering temperature, exchange couplings and magnons", "method": {"name": "r²SCAN linear response, with a classical Monte Carlo", "program": "The DFT code and UppASD 6.0.2"}, "notes": ["The spins are turned slightly, with all the electrons free to relax, and the energy is mapped on E = −Σ J e·e over pairs of unit vectors, so a positive J favours parallel spins.", "The Curie–Weiss temperature is much rougher than an ordering temperature, and can have the wrong sign where couplings compete.", "A coupling's neighbours are the number of such pairs that an atom of its first site has, on average.", "An element's sites are numbered as they come in the structure.", "The values leave out spin–orbit coupling.", "The remaining notes are on the crystal's structure and ground state.", "r²SCAN can give a metal moments that are too large, or that the real one lacks, and can choose the wrong order."], "caution": "Some of these results are doubtful; see the notes after them.", "values": {"curie_temperature_K": 166, "mean_field_temperature_K": 186, "curie_weiss_temperature_K": 186, "model_keeps_the_order": true, "magnon_bandwidth_meV": 264, "mean_spins_by_hirshfeld_partitioning_μB": {"Mn2": 0.49}, "chief_couplings": [{"pair": "Mn2–Mn2", "distance_Å": 3.0, "neighbours": 1, "J_meV": 2.98}, {"pair": "Mn2–Mn2", "distance_Å": 3.03, "neighbours": 4, "J_meV": 3.88}, {"pair": "Mn2–Mn2", "distance_Å": 4.26, "neighbours": 4, "J_meV": 1.83}, {"pair": "Mn2–Mn2", "distance_Å": 4.28, "neighbours": 4, "J_meV": 0.93}, {"pair": "Mn2–Mn2", "distance_Å": 5.23, "neighbours": 4, "J_meV": 0.79}, {"pair": "Mn2–Mn2", "distance_Å": 6.05, "neighbours": 1, "J_meV": 1.24}, {"pair": "Mn2–Mn2", "distance_Å": 6.05, "neighbours": 4, "J_meV": 0.51}, {"pair": "Mn2–Mn2", "distance_Å": 6.76, "neighbours": 16, "J_meV": 0.33}]}, "structure": {"cell": {"a": 3.025, "c": 9.049}, "sites": [["Ti", "1a", 0, 0, 0], ["Ta", "2g", 0, 0, 0.3301], ["Mn", "1d", 0.5, 0.5, 0.5], ["Mn", "2h", 0.5, 0.5, 0.1658]], "relaxed_in": "r²SCAN", "starting_structure": "a calculated one from the Alexandria database"}, "ground_state": {"method": "r²SCAN", "program": "dft", "energy_above_hull_meV_per_atom": 12, "magnetic_order": "ferrimagnetic"}, "notes_on_the_results": {"notes": ["In this calculation it is a metal. The moments on Ti (0.31 μB), Ta (0.18 μB) and Mn1 (0.23 μB) count as induced, and not as spins. Induced moments are by Hirshfeld's partitioning. The spins of Mn2 are given the atoms' own moments, by Hirshfeld's partitioning, since the DFT code's figure for the moment that turns with each is much smaller, or of the other sign. The magnons depend on that choice, and are rough.", "All of one atom's couplings add up to: Mn2 +48.0 meV. The model fades them out between 12 and 24 Å, and each sum is of the faded ones, though the chief couplings are given whole.", "In the model this order is stable against every small turn, so no spiral, canting or other order lies lower.", "Moments this small change their size as they turn, which the model leaves out, so the temperatures may be wrong by a factor of two or more.", "The magnons are from linear spin-wave theory without anisotropy, and the stiffness D of ħω = Dq² is 1980 meV Å². That is an exchange stiffness A of 5.1 pJ/m. The stiffness is for the crystal's own net moment, which is 0.55 times the sum of the model's spins. But the long waves depend too much on distant couplings for that to be given as a value. The higher magnons would be broadened by the electrons' spin flips. The model holds these small moments at a fixed size, so its magnons may be far off.", "The response is on a k-mesh of 1,024 points, with a smearing of 0.1 eV.", "A metal's distant couplings converge slowly. In our test on 142 metals of up to 16 atoms, by the force theorem, a k-mesh 1.5 times as fine, with the couplings faded out by 36 Å, changed the mean-field temperature by a median 1%. It changed those stiffnesses and magnon speeds that we would give as values by a median 3%, and one in ten by over 14%, and it reversed the order's stability against small turns in 9 of the metals."]}, "run_times": {"this_property": ["r²SCAN single point (6 atoms, 243 k-points, spin-polarised, light settings): 10 s on 4 vCPUs (AMD EPYC).", "r²SCAN single point with exchange couplings (6 atoms, 1,024 k-points, spin-polarised): 9.7 min on 4 vCPUs (Intel Xeon).", "UppASD, classical Heisenberg Monte Carlo temperature scan with the model's ground state and spin waves (2 spins and 1,413 couplings per cell, supercells of some thousands of spins): 4.7 min on 4 vCPUs (AMD EPYC).", "Together these used 58 vCPU-minutes."]}}